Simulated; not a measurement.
{"subject": "A step of wet etching: the Si–Si bond of SiH₂(OH)–SiH(SiH₃)₂, attacked in water by OH⁻, with 3 further water molecules", "context": "The cluster is a free molecule that stands for one site of silicon, with no lattice to hold it. The etchant is met in TMAH, KOH and ammonia baths. Clusters and etchants are crossed systematically, so this needn't be a workable etch, and one step's rate isn't a film's etch rate.", "cluster_smiles": "O[SiH2:1][SiH:2]([SiH3])[SiH3]", "etchant_smiles": "[OH-:3]", "numbered_atoms": "1 is the centre, 2 leaves it, and 3 or an atom like it attacks. Protons on N, O, S and halogens are free to move, so the names are of the starting forms.", "total_charge": -1, "method": {"search": "A learned potential (OrbMol-v2), with a correction for the solvent that we fitted to DFT, searched at random for the complexes, intermediates and saddles, with protons passing directly or by way of the other molecules. It kept only paths on which the named etchant breaks the named bond, though a water may bind the centre too, and which leave the cluster's other bonds whole. So an attack by another of the molecules, on another bond or on a capping group may be faster. Most of that search ran on a quicker network that we taught to copy the potential, which then refined the lowest. All structures are closed shells, so no path by way of radicals, or of the solid's own electrons and holes, was searched.", "structures_and_vibrations": "B3LYP-D4 in PySCF, in a C-PCM continuum of water with SMD's radii (but at least 2 Å for metals), then converged the lowest candidates, followed each saddle downhill to both its ends by relaxations in short steps, and gave the vibrations, by differences of its forces. Its basis is def2-SVP on H to F, and def2-TZVP on heavier atoms without the main groups' f functions, with diffuse functions on N, chalcogens and halogens. Every structure, vibration and energy here is from DFT or beyond. ", "energies": "Final energies are single points by PySCF, in the def2-TZVPD basis with density fitting, in SMD's continuum of water at 25 °C, with SMD18's radii for Br and I and at least 2 Å for each metal. Elements past Kr have def2's scalar-relativistic core potentials, and there is no other relativity, no spin–orbit coupling and no counterpoise correction. The second continuum is C-PCM, with 1.2 times the van der Waals radii (1.32 Å for H, and at least 2.4 Å for metals) and no surface tensions. The values in a vacuum are on the same structures. There most ions with two or more negative charges don't bind their last electrons, which only the basis holds in. CCSD(T) is a composite estimate of its basis limit in a vacuum, with ωB97M-V's solvation energy added: Hartree–Fock in quadruple zeta, MP2's correlation extrapolated from triple and quadruple zeta (both by PySCF), and Psi4's DLPNO-CCSD(T) less its local MP2 in triple zeta, with its normal cut-offs, but for a tight one on pairs and looser ones on triples. The bases are jun-cc-pV(n+d)Z for H, B to F and Al to Cl, cc-pwCVnZ for the d block, and aug-cc-pwCVnZ less its highest diffuse shell for the heavier p block, with core potentials from Cu on. The d block's outer cores and the heavier p block's d shells are correlated, and other cores are frozen. On 14 small reactions of ours, the local approximation was 0.014 eV (0.6% of their mean size) from canonical CCSD(T) on average, and at most 0.04 eV (3%), and bound every complex a little too weakly.", "charges_and_bond_orders": "Charges, Wiberg's bond orders (both in intrinsic atomic orbitals) and frontier levels are ωB97M-V's in SMD. Atoms are numbered by their lines in that point's own structure, and angles are in degrees.", "free_energies": "A free energy adds to each method's energy the zero-point and thermal terms of a rigid rotor and harmonic oscillator, with Grimme's free-rotor entropy for soft modes, at 1 mol/L. Each state is the lowest arrangement that was found for it, with no symmetry number or entropy of conformers, so values are for one bond. Changes of conformer and of hydrogen bonds, the moves of protons away from an intermediate's centre or within the reactants' and products' complexes, and a metal's uptake of water are all taken to be fast.", "barriers_and_rates": "The barrier is the largest rise in free energy along the path, from the separate reactants, their complex, or any intermediate that is reached before that rise's top. B3LYP-D4, with estimated thermal terms, judges which minima off the path are so reached. But where such a minimum seemed deep enough to raise the barrier, and its way in lay within about 30 kJ/mol of that top, ωB97M-V at 25 °C settles it for all methods. Every method's barrier is along the path that is lowest by ωB97M-V, which needn't be its own lowest. Rates are Eyring's, with no tunnelling or recrossing. The continuum is that of pure water at 25 °C at every temperature, which is a rough stand-in for a hot or concentrated bath, and its own entropy is counted in the energy. Bringing molecules together costs a gas's entropy here, so a barrier from the separate reactants probably grows too fast with temperature, by roughly 15 kJ/mol in 100 K, and these rates give no reliable activation energy."}, "known_errors": "These calculations missed their check against measurements, in every method. On 31 measured rates of molecules in water, ωB97M-V's barriers are 13 kJ/mol (17%) off on average, which is over a hundredfold in rate. It orders 49 of 53 clearly different pairs of molecules' rates rightly, but its differences are about as far off as the measured ones are large. Against 19 etch rates of Si, Ge and their compounds, each taken as one site's barrier, it's 27 kJ/mol (30%) off, and orders only 16 of 21 clear pairs rightly, so it doesn't predict selectivities. Its 22 activation energies are 30 kJ/mol (51%) too low on average. No molecule tested an oxidation, fluoride's attack on Si, or any bond of Si or Ge but Si–O, and nothing tested HfO₂, ZrO₂, a low-k film or any III–V compound but AlN. For Si–Si and Si–H bonds, ωB97M-V's barriers are 4 kJ/mol (5%) off on average against five etch rates of silicon, in baths with no oxidant. Water's own path also runs in such a bath, so a barrier above water's doesn't mean that this etchant slows the step. In our own tests, three new searches in place of the one, with an earlier and less thorough way of following them up, moved 102 barriers by 4 kJ/mol (6%) on average, 13 of them by over 10, and by at most 26. Converging and vibrating the structures again in a triple-zeta basis on every atom moved 21 smaller cases' barriers by 1.2 kJ/mol (1.4%) on average, and by at most 4. The forces leave out the grid's response. Adding it, on a finer grid, moved 34 structures' free energies by 0.3 kJ/mol on average (0.4% of a typical barrier), and by at most 3.", "separate_reactants": {"about": "The zero of every level is the cluster alone at 1 mol/L, and the etchant together with its waters at 1 mol/L, each in the continuum.", "cluster": {"centre": "Si2", "centre's_charge": 0.9, "centre's_neighbours": [{"atoms": "Si2–Si3", "group": "SiH(Si)(Si), which leaves", "length_ang": 2.35, "bond_order": 0.95, "charge": -0.05}, {"atoms": "Si2–O1", "group": "OH", "length_ang": 1.669, "bond_order": 0.75, "charge": -0.91, "hydrogen_bonds_accepted": 0, "angle_from_the_leaving_atom": 111}, {"atoms": "Si2–H7", "group": "H", "length_ang": 1.483, "bond_order": 0.93, "charge": -0.15, "angle_from_the_leaving_atom": 112}, {"atoms": "Si2–H8", "group": "H", "length_ang": 1.489, "bond_order": 0.9, "charge": -0.17, "angle_from_the_leaving_atom": 111}], "highest_filled_eV": -9.493, "lowest_empty_eV": 0.696}, "etchant_with_its_waters": {"molecules": "OH⁻ + 3 H₂O", "highest_filled_eV": -9.85}}, "mechanism": "direct: no adduct of the new group was found to lie on the path", "lowest_path_found": [{"point": "the reactants' complex", "molecules": "Si₄H₉O⁻ + 4 H₂O", "free_energy_at_25_C_kJ_per_mol": {"ωB97M-V": -16.2, "PBE0-D3(BJ)": -18.2, "r²SCAN-D4": -20.2, "LC-ωPBE-D3(BJ)": -12.2, "CCSD(T)": -18.4, "ωB97M-V in C-PCM": -15.8}, "energy_without_thermal_terms_by_ωB97M-V_kJ_per_mol": -81.9, "centre": "Si2", "centre's_charge": 0.9, "centre's_neighbours": [{"atoms": "Si2–Si3", "group": "SiH(Si)(Si), which leaves", "length_ang": 2.363, "bond_order": 0.92, "charge": -0.06}, {"atoms": "Si2–O1", "group": "O", "length_ang": 1.614, "bond_order": 0.9, "charge": -1.03, "hydrogen_bonds_accepted": 3, "angle_from_the_leaving_atom": 111}, {"atoms": "Si2–H11", "group": "H", "length_ang": 1.499, "bond_order": 0.88, "charge": -0.2, "angle_from_the_leaving_atom": 107}, {"atoms": "Si2–H12", "group": "H", "length_ang": 1.498, "bond_order": 0.88, "charge": -0.19, "angle_from_the_leaving_atom": 108}]}, {"point": "saddle 1", "what": "Between the two ends of its descents, Si2–O7 forms, Si2–Si3 breaks and H22 moves from O7 to O9.", "unstable_mode_per_cm": "311i", "that_mode_mostly_changes": ["O9–H22", "O7–H22"], "free_energy_at_25_C_kJ_per_mol": {"ωB97M-V": 54.8, "PBE0-D3(BJ)": 53.8, "r²SCAN-D4": 47.2, "LC-ωPBE-D3(BJ)": 62.7, "CCSD(T)": 65.3, "ωB97M-V in C-PCM": 52.5}, "energy_without_thermal_terms_by_ωB97M-V_kJ_per_mol": -10.4, "centre": "Si2", "centre's_charge": 0.97, "centre's_neighbours": [{"atoms": "Si2–Si3", "group": "SiH(Si)(Si), which leaves", "length_ang": 2.422, "bond_order": 0.82, "charge": -0.1}, {"atoms": "Si2–O1", "group": "OH", "length_ang": 1.666, "bond_order": 0.74, "charge": -0.94, "hydrogen_bonds_accepted": 0, "angle_from_the_leaving_atom": 102}, {"atoms": "Si2–O7", "group": "OH₂", "length_ang": 2.209, "bond_order": 0.24, "charge": -0.82, "hydrogen_bonds_accepted": 0, "angle_from_the_leaving_atom": 172}, {"atoms": "Si2–H11", "group": "H", "length_ang": 1.481, "bond_order": 0.9, "charge": -0.18, "angle_from_the_leaving_atom": 99}, {"atoms": "Si2–H12", "group": "H", "length_ang": 1.486, "bond_order": 0.86, "charge": -0.21, "angle_from_the_leaving_atom": 95}], "other_changing_bonds": [{"atoms": "O7–H22", "length_ang": 1.118, "bond_order": 0.53}, {"atoms": "O9–H22", "length_ang": 1.337, "bond_order": 0.33}]}, {"point": "intermediate 1", "what": "an intermediate with the bond broken and a new group on the centre", "molecules": "SiH₄O₂ + Si₃H₇⁻ + 3 H₂O", "free_energy_at_25_C_kJ_per_mol": {"ωB97M-V": -35.6, "PBE0-D3(BJ)": -27.9, "r²SCAN-D4": -31.8, "LC-ωPBE-D3(BJ)": -7.7, "CCSD(T)": -27.7, "ωB97M-V in C-PCM": -42.9}, "energy_without_thermal_terms_by_ωB97M-V_kJ_per_mol": -109.5, "centre": "Si2", "centre's_charge": 1.37, "centre's_neighbours": [{"atoms": "Si2–Si3", "group": "SiH(Si)(Si), which leaves", "length_ang": 4.164, "bond_order": 0, "charge": -0.41}, {"atoms": "Si2–O1", "group": "OH", "length_ang": 1.654, "bond_order": 0.75, "charge": -0.91, "hydrogen_bonds_accepted": 1, "angle_from_the_leaving_atom": 47}, {"atoms": "Si2–O6", "group": "OH", "length_ang": 1.641, "bond_order": 0.78, "charge": -0.95, "hydrogen_bonds_accepted": 0, "angle_from_the_leaving_atom": 106}, {"atoms": "Si2–H11", "group": "H", "length_ang": 1.477, "bond_order": 0.89, "charge": -0.19, "angle_from_the_leaving_atom": 145}, {"atoms": "Si2–H12", "group": "H", "length_ang": 1.484, "bond_order": 0.86, "charge": -0.22, "angle_from_the_leaving_atom": 68}]}, {"point": "saddle 2", "what": "Between the two ends of its descents, H10 moves from O1 to Si3.", "unstable_mode_per_cm": "1464i", "that_mode_mostly_changes": ["O1–H10", "Si3–H10"], "free_energy_at_25_C_kJ_per_mol": {"ωB97M-V": -20.8, "PBE0-D3(BJ)": -19.4, "r²SCAN-D4": -31.8, "LC-ωPBE-D3(BJ)": -1.5, "CCSD(T)": -13.8, "ωB97M-V in C-PCM": -25.8}, "energy_without_thermal_terms_by_ωB97M-V_kJ_per_mol": -79.5, "centre": "Si2", "centre's_charge": 1.35, "centre's_neighbours": [{"atoms": "Si2–Si3", "group": "SiH(Si)(Si), which leaves", "length_ang": 4.021, "bond_order": 0, "charge": -0.18}, {"atoms": "Si2–O1", "group": "OH", "length_ang": 1.622, "bond_order": 0.86, "charge": -1.01, "hydrogen_bonds_accepted": 1, "angle_from_the_leaving_atom": 45}, {"atoms": "Si2–O9", "group": "OH", "length_ang": 1.656, "bond_order": 0.75, "charge": -0.95, "hydrogen_bonds_accepted": 0, "angle_from_the_leaving_atom": 112}, {"atoms": "Si2–H11", "group": "H", "length_ang": 1.493, "bond_order": 0.84, "charge": -0.24, "angle_from_the_leaving_atom": 68}, {"atoms": "Si2–H12", "group": "H", "length_ang": 1.486, "bond_order": 0.87, "charge": -0.21, "angle_from_the_leaving_atom": 143}], "other_changing_bonds": [{"atoms": "O1–H10", "length_ang": 1.301, "bond_order": 0.34}, {"atoms": "Si3–H10", "length_ang": 1.793, "bond_order": 0.59}], "other_imaginary_modes_counted_as_real_per_cm": ["6i"]}, {"point": "the products' complex", "molecules": "SiH₃O₂⁻ + Si₃H₈ + 3 H₂O", "free_energy_at_25_C_kJ_per_mol": {"ωB97M-V": -99.2, "PBE0-D3(BJ)": -76.2, "r²SCAN-D4": -92.7, "LC-ωPBE-D3(BJ)": -81.9, "CCSD(T)": -93.1, "ωB97M-V in C-PCM": -97.5}, "energy_without_thermal_terms_by_ωB97M-V_kJ_per_mol": -164.6, "centre": "Si2", "centre's_charge": 1.34, "centre's_neighbours": [{"atoms": "Si2–Si3", "group": "SiH₂(Si)(Si), which leaves", "length_ang": 4.307, "bond_order": 0, "charge": 0.2}, {"atoms": "Si2–O1", "group": "OH", "length_ang": 1.668, "bond_order": 0.72, "charge": -0.95, "hydrogen_bonds_accepted": 0}, {"atoms": "Si2–O6", "group": "O", "length_ang": 1.599, "bond_order": 0.94, "charge": -1.09, "hydrogen_bonds_accepted": 2}, {"atoms": "Si2–H11", "group": "H", "length_ang": 1.5, "bond_order": 0.82, "charge": -0.26}, {"atoms": "Si2–H12", "group": "H", "length_ang": 1.493, "bond_order": 0.85, "charge": -0.24}]}], "barrier": {"at_25_C_kJ_per_mol": {"ωB97M-V": 71.0, "PBE0-D3(BJ)": 72.0, "r²SCAN-D4": 67.3, "LC-ωPBE-D3(BJ)": 74.9, "CCSD(T)": 83.6, "ωB97M-V in C-PCM": 68.3}, "range_over_the_methods_kJ_per_mol": 16.3, "that_range_as_percent_of_ωB97M-V's_barrier": 23, "by_ωB97M-V_it_runs": "from the reactants' complex to saddle 1", "its_parts_by_ωB97M-V_kJ_per_mol": {"energy_in_a_vacuum": 59.3, "the_continuum": 12.2, "zero_point_energy": -7.7, "thermal_enthalpy": -4.7, "minus_T_times_entropy": 11.9}, "the_same_rise_by_the_structures'_B3LYP-D4_kJ_per_mol": 82.6}, "rates": [{"celsius": 25, "barrier_by_ωB97M-V_kJ_per_mol": 71.0, "log10_of_the_rate_per_second_with_1_mol_per_L_of_etchant": {"ωB97M-V": 0.4, "PBE0-D3(BJ)": 0.2, "r²SCAN-D4": 1.0, "LC-ωPBE-D3(BJ)": -0.3, "CCSD(T)": -1.9, "ωB97M-V in C-PCM": 0.8}, "log10_of_the_dilute_rate_constant_from_the_separate_reactants_by_ωB97M-V_L_per_mol_s": 3.2}, {"celsius": 80, "barrier_by_ωB97M-V_kJ_per_mol": 72.6, "log10_of_the_rate_per_second_with_1_mol_per_L_of_etchant": {"ωB97M-V": 2.1, "PBE0-D3(BJ)": 2.0, "r²SCAN-D4": 2.7, "LC-ωPBE-D3(BJ)": 1.5, "CCSD(T)": 0.3, "ωB97M-V in C-PCM": 2.5}}], "net_reaction": {"about": "That bond's reaction with the neutral reagent, between separate molecules in the continuum with no explicit water, each at 1 mol/L but for water, which is pure. Against eight measured equilibria, ωB97M-V's net reactions are 28 kJ/mol (109%) too favourable for the four in which HF replaces a borate's OH, and 6 (47%) off on average for the rest.", "smiles": "O + O[SiH2][SiH]([SiH3])[SiH3] >> O[SiH2]O + [SiH3][SiH2][SiH3]", "free_energy_at_25_C_kJ_per_mol": {"ωB97M-V": -109.7, "PBE0-D3(BJ)": -87.8, "r²SCAN-D4": -101.9, "LC-ωPBE-D3(BJ)": -94.2, "CCSD(T)": -104.7, "ωB97M-V in C-PCM": -113.9}, "energy_without_thermal_terms_by_ωB97M-V_kJ_per_mol": -91.9}, "other_saddles_or_held_points": {"about": "These are the structures' own B3LYP-D4 energies, with no thermal terms, above the reactants' complex. None is on the paths above.", "list": [{"between": ["intermediate 1", "an intermediate with the bond broken and a new group on the centre"], "is_a_saddle": true, "energy_kJ_per_mol": 72.7, "changing_bonds_ang": ["O–H 1.55", "O–H 1.18", "O–H 1.02", "O–H 1.24", "O–H 1.58", "O–H 1.02"]}]}, "starts_in_the_search": 9082, "series": ["SiH₂(OH) bound to a larger piece of Si or SiGe, in which what changes is the group that leaves", "SiH₂(OH)–SiH(SiH₃)₂ with each etchant"], "structures_ang": {"the separate cluster": ["O -2.489 -0.403 0.889", "Si -1.088 -1.199 1.327", "Si 0.776 -0.273 0.235", "Si 0.609 -0.660 -2.073", "Si 0.843 2.036 0.646", "H -2.704 -0.329 -0.053", "H -1.002 -1.022 2.797", "H -1.198 -2.654 1.030", "H 2.016 -0.917 0.757", "H 1.746 -0.039 -2.804", "H 0.600 -2.118 -2.365", "H -0.656 -0.070 -2.585", "H -0.385 2.672 0.101", "H 0.909 2.314 2.106", "H 2.024 2.662 -0.007"], "the reactants' complex": ["O -0.399 1.395 -0.427", "Si -0.720 1.487 1.152", "Si -0.267 -0.572 2.220", "Si -0.986 -2.312 0.820", "Si 2.022 -0.881 2.620", "O -2.116 0.217 -2.049", "O 0.009 3.542 -1.930", "O 1.720 0.192 -1.432", "O 0.053 -1.042 -3.322", "H 0.866 3.383 -2.352", "H -2.159 1.804 1.428", "H 0.065 2.561 1.843", "H -0.980 -0.685 3.529", "H -2.369 -2.069 0.324", "H -0.090 -2.414 -0.361", "H -0.977 -3.628 1.516", "H 2.767 -0.869 1.331", "H 2.576 0.204 3.475", "H 2.303 -2.180 3.291", "H 0.936 0.644 -0.991", "H -0.139 2.738 -1.350", "H -1.497 0.664 -1.393", "H 2.072 -0.414 -0.764", "H -2.640 -0.403 -1.520", "H -0.782 -0.675 -2.955", "H 0.732 -0.687 -2.705"], "saddle 1": ["O 0.494 0.845 1.840", "Si 0.816 -0.577 1.034", "Si -1.415 -1.406 0.590", "Si -2.522 -0.262 -1.135", "Si -1.261 -3.608 -0.213", "O 0.793 2.399 -1.461", "O 2.931 0.047 1.175", "O -0.954 2.751 0.564", "O 3.025 2.078 -0.198", "H -0.154 1.471 1.431", "H 1.291 -1.667 1.918", "H 1.247 -0.607 -0.388", "H -2.374 -1.463 1.741", "H -3.661 -1.023 -1.723", "H -3.075 1.049 -0.686", "H -1.573 0.027 -2.247", "H -0.616 -4.518 0.777", "H -2.581 -4.208 -0.559", "H -0.428 -3.655 -1.449", "H 0.580 1.550 -1.877", "H 3.162 0.313 2.078", "H 3.012 0.973 0.555", "H -0.370 2.664 -0.239", "H -1.847 2.536 0.256", "H 3.788 2.038 -0.792", "H 1.694 2.251 -0.992"], "intermediate 1": ["O -0.723 -2.288 0.277", "Si -2.294 -1.969 -0.129", "Si 1.354 -0.493 -1.491", "Si 0.199 1.181 -2.677", "Si 2.981 0.931 -0.560", "O -2.961 -0.781 0.786", "O -1.776 1.610 0.794", "O 0.272 -1.590 2.757", "O 0.354 1.128 2.413", "H -0.022 -1.782 -0.258", "H -3.083 -3.185 0.157", "H -2.336 -1.612 -1.568", "H 2.195 -0.991 -2.657", "H -0.559 2.090 -1.754", "H -0.852 0.628 -3.589", "H 0.986 2.124 -3.538", "H 4.094 0.184 0.107", "H 3.672 1.910 -1.461", "H 2.408 1.789 0.530", "H -2.541 0.127 0.764", "H -1.421 1.813 -0.088", "H -0.975 1.466 1.364", "H -0.363 -1.838 3.446", "H -0.127 -1.911 1.913", "H 1.163 1.313 1.909", "H 0.354 0.147 2.552"], "saddle 2": ["O -0.798 2.136 -0.360", "Si 0.283 2.575 -1.486", "Si -1.723 -0.803 -0.631", "Si -1.746 -2.108 1.326", "Si -0.328 -2.059 -2.050", "O 2.736 0.064 -0.176", "O 1.588 -0.094 2.285", "O -0.149 1.989 2.212", "O 1.860 2.494 -0.986", "H -1.214 0.908 -0.467", "H 0.118 1.703 -2.687", "H 0.107 3.996 -1.884", "H -3.094 -1.065 -1.208", "H -2.582 -1.505 2.407", "H -0.374 -2.245 1.903", "H -2.245 -3.505 1.149", "H 1.093 -1.995 -1.591", "H -0.648 -3.515 -2.157", "H -0.326 -1.533 -3.447", "H 2.316 -0.043 0.718", "H 2.336 -0.631 -0.722", "H 1.059 -0.905 2.338", "H 0.923 0.644 2.290", "H -0.975 1.815 2.687", "H 2.199 1.600 -0.712", "H -0.414 2.081 1.250"], "the products' complex": ["O 1.209 -1.943 -1.223", "Si 2.263 -0.663 -1.047", "Si -1.713 0.964 -1.364", "Si -1.768 2.409 0.482", "Si -2.363 -1.183 -0.675", "O 1.893 0.346 0.136", "O 0.700 -3.132 1.229", "O 0.726 -0.608 2.249", "O 1.765 2.931 -0.309", "H 1.019 -2.450 -0.397", "H 3.629 -1.251 -0.851", "H 2.247 -0.022 -2.396", "H -2.693 1.450 -2.376", "H -0.835 1.950 1.543", "H -3.144 2.407 1.051", "H -1.425 3.807 0.113", "H -1.663 -1.575 0.572", "H -2.105 -2.209 -1.719", "H -3.825 -1.166 -0.394", "H 0.681 -2.256 1.699", "H -0.372 0.951 -1.999", "H 1.479 -3.589 1.580", "H 1.167 -0.200 1.428", "H -0.168 -0.236 2.267", "H 1.803 1.940 -0.127", "H 1.493 3.327 0.531"]}, "run_times": ["search by a learned potential (OrbMol-v2) plus a model of solvation (26 atoms): 745 s on 32 vCPUs (AMD EPYC).", "convergence of saddles, with the descents to their ends, by B3LYP-D4 in C-PCM water, in PySCF, 4 runs (26 atoms): 578 to 819 s each on 8 vCPUs (AMD EPYC, Intel Xeon).", "relaxation of the lowest candidates by B3LYP-D4 in C-PCM water, in PySCF, 4 runs (26 atoms): 39 to 375 s each on 8 vCPUs (AMD EPYC, Intel Xeon).", "vibrations by B3LYP-D4 in C-PCM water, in PySCF, 6 runs (15 to 26 atoms): 158 to 958 s each on 16 vCPUs (AMD EPYC, Intel Xeon).", "def2-TZVPD single points in PySCF, in four functionals in SMD water, and in ωB97M-V also in C-PCM and a vacuum, 12 runs (3 to 26 atoms): 18 to 1,079 s each on 4 vCPUs (AMD EPYC, Intel Xeon).", "search by a learned potential (OrbMol-v2) plus a model of solvation, 3 runs (11 to 15 atoms): 46 to 298 s each on 16 vCPUs (AMD EPYC).", "relaxation of the lowest candidates by B3LYP-D4 in C-PCM water, in PySCF, 5 runs (3 to 15 atoms): 17 to 201 s each on 4 vCPUs (AMD EPYC).", "vibrations by B3LYP-D4 in C-PCM water, in PySCF, 4 runs (3 to 11 atoms): 7 to 121 s each on 4 vCPUs (AMD EPYC).", "search by a learned potential (OrbMol-v2) plus a model of solvation, 2 runs (3 to 7 atoms): 10 to 135 s each on 4 vCPUs (AMD EPYC)."]}